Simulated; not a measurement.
{"material": "amorphous B₀.₈Hf₀.₂O₁.₆ on monolayer MoTe₂", "family": "amorphous insulators on monolayer channels", "design": {"channel": "MoTe2", "host": "B", "guest": "Hf", "share": 0.2, "nitrogen": 0}, "what": "one periodic stack of amorphous B₀.₈Hf₀.₂O₁.₆ and monolayer MoTe₂, with two interfaces", "formula": "Hf13Mo12B52H8O108Te24", "method": "A stack is periodic, with one perfect trigonal prismatic sheet of 12 formula units between the two faces of a film of the insulator. The film was melted and quenched alone by the learned potential PET-MAD, with every mass set to 25 u, and four hydrogens on each face, which extra anions balance (two H₂O in an oxide). Restraints kept it within 21 Å, the anions apart, and each hydrogen on an anion near its face. That potential, with D3's dispersion, laid the sheet on the film and set the stack's height. Then r²SCAN+rVV10 relaxed its atoms for up to about eight steps at Γ, and r²SCAN at one other k-point lined up the sheet and the film's middle by the potentials at their atoms. The insulator's edges are medians over 6 cells of the glass alone, which PET-MAD quenched and r²SCAN relaxed. They are from PBE0 with 1/ε∞ of exact exchange, in one snapshot of PET-MAD's zero-point and 300 K vibrations. The sheet is cut from the 2H crystal, as r²SCAN+rVV10 relaxes that. Its edges are the free sheet's in HSE06, each moved as spin–orbit coupling moves r²SCAN's. The code is our DFT code, but for the crystal, the spin–orbit shifts and the glass's ε∞, which are VASP's.", "check_against_measurements": {"summary": "This method failed its check, against 20 barriers for holes by photoemission on MoS₂ and WS₂ of one or more layers. A change of insulator was 1.31 eV off (root mean square), where 0.5 was allowed and predicting no change gives 1.28. The values were 1.0 eV off, and the worst, one each of TiO₂ and ZnO, 2.5 eV. Three changes of channel on silica were 0.95 eV off, against 0.57. Six conduction edges by internal photoemission were from 0.4 eV too low to 1.4 eV too high. These figures are from before hydrogen was tethered to the anions in the melt. The channel's gap, which the barrier for electrons subtracts, is unchecked, as are the density, the permittivity and the bonds.", "properties": {}}, "caveats": ["The barriers rest on the dipoles of the film's faces, which the potential and the assumed amount of hydrogen set, and the standard errors leave that out. The potential feels no long-range field, and nothing keeps a film unpolarised. So a stack's barriers are for the film's middle, between faces whose own can differ by 2 eV. An insulator that is grown on a sheet may meet it quite differently, and its screening of the sheet's gap isn't included.", "A stack has a gap if r²SCAN gives it over 0.3 eV at its one k-point. The others are averaged in, and the mean is unsound if they are the majority.", "By our own rule, a cell is partly crystallised if its cations' strongest Bragg peak is over half a perfect crystal's. Glassy ones have 0.15 to 0.4 of it, and some lie between.", "The hybrid's gaps of these glasses can miss those of real films by about 2 eV either way. Silica's is 9.9 eV against a measured 8.9 (Afanas'ev and Stesmans, 2000).", "The quick quench leaves defects in some films, such as molecules of water, or silicon with under four anions."], "this_stack": {"electron_barrier_ev": 2.533, "hole_barrier_ev": 5.132, "r2scan_gap_at_one_k_point_ev": 1.534}, "mean_of_all_stacks": {"electron_barrier_ev": 2.678, "hole_barrier_ev": 4.985, "percent_with_a_gap": 100.0}, "partly_crystallised": false, "strongest_bragg_peak_of_the_cations": 0.103, "closest_pair_across_without_hydrogen": {"atoms": "Te–O", "angstrom": 3.29}, "hydrogens_on_no_anion": 0, "oxygens_with_two_or_more_hydrogens": 1, "quench_ps": 15.0, "structure_from_learned_potential": {"lattice_angstrom": [[12.271, 0.0, 0.0], [-6.135, 10.627, 0.0], [0.0, 0.0, 27.214]], "sites_fractional": [["Mo", 0.1818, 0.6787, 0.0716], ["Te", 0.8478, 0.3448, 0.0046], ["Te", 0.8497, 0.3463, 0.1369], ["Mo", 0.3488, 0.0129, 0.0722], ["Te", 0.0163, 0.6784, 0.0046], ["Te", 0.0148, 0.6789, 0.1372], ["Mo", 0.1819, 0.1791, 0.0707], ["Te", 0.8488, 0.8456, 0.0047], ["Te", 0.8494, 0.8458, 0.1368], ["Mo", 0.349, 0.513, 0.0709], ["Te", 0.0149, 0.1785, 0.0048], ["Te", 0.0155, 0.1796, 0.1367], ["Mo", 0.517, 0.8463, 0.0721], ["Te", 0.1824, 0.5131, 0.0049], ["Te", 0.182, 0.5114, 0.137], ["Mo", 0.5151, 0.3464, 0.0714], ["Te", 0.183, 0.0116, 0.005], ["Te", 0.1807, 0.0128, 0.1373], ["Mo", 0.6826, 0.6794, 0.0708], ["Te", 0.3492, 0.3463, 0.0049], ["Te", 0.3473, 0.3456, 0.1369], ["Mo", 0.849, 0.0124, 0.0711], ["Te", 0.5161, 0.6802, 0.0052], ["Te", 0.5161, 0.6783, 0.1369], ["Mo", 0.6823, 0.1789, 0.0716], ["Te", 0.3505, 0.8462, 0.0071], ["Te", 0.3488, 0.8455, 0.1377], ["Mo", 0.8493, 0.5125, 0.0708], ["Te", 0.515, 0.179, 0.0061], ["Te", 0.5157, 0.1801, 0.1377], ["Mo", 0.0157, 0.8453, 0.0708], ["Te", 0.6821, 0.5121, 0.0049], ["Te", 0.6825, 0.5127, 0.137], ["Mo", 0.0154, 0.3458, 0.0706], ["Te", 0.6824, 0.0119, 0.0055], ["Te", 0.6839, 0.0133, 0.1378], ["O", 0.619, 0.969, 0.4333], ["B", 0.8184, 0.1288, 0.6273], ["B", 0.2126, 0.5167, 0.6473], ["B", 0.9988, 0.3246, 0.6274], ["O", 0.2246, 0.1231, 0.6954], ["O", 0.455, 0.3887, 0.7899], ["O", 0.1983, 0.3629, 0.4473], ["O", 0.6122, 0.5782, 0.4746], ["O", 0.4286, 0.1614, 0.7223], ["O", 0.7791, 0.4892, 0.2908], ["O", 0.3948, 0.5206, 0.2399], ["Hf", 0.489, 0.0706, 0.6699], ["O", 0.722, 0.0215, 0.3261], ["O", 0.1191, 0.3867, 0.6478], ["O", 0.3537, 0.7644, 0.7761], ["O", 0.3148, 0.0332, 0.5443], ["B", 0.9218, 0.5466, 0.6539], ["B", 0.5566, 0.2222, 0.556], ["O", 0.7874, 0.1492, 0.5818], ["O", 0.558, 0.0558, 0.3522], ["O", 0.3251, 0.9976, 0.632], ["O", 0.4019, 0.9487, 0.7306], ["O", 0.1235, 0.2398, 0.3363], ["O", 0.0404, 0.4672, 0.4654], ["B", 0.6284, 0.66, 0.8343], ["O", 0.9745, 0.3493, 0.5813], ["O", 0.4014, 0.9134, 0.4761], ["O", 0.6383, 0.4724, 0.3568], ["O", 0.3487, 0.0759, 0.4013], ["B", 0.4782, 0.8105, 0.5661], ["O", 0.9365, 0.9828, 0.7046], ["O", 0.5056, 0.1177, 0.5889], ["O", 0.4694, 0.7852, 0.5175], ["B", 0.8786, 0.2955, 0.3581], ["O", 0.7031, 0.5239, 0.5574], ["B", 0.823, 0.0838, 0.8081], ["B", 0.2238, 0.8287, 0.8642], ["O", 0.7571, 0.3292, 0.8465], ["B", 0.7067, 0.5919, 0.3775], ["O", 0.3571, 0.7129, 0.4448], ["B", 0.6306, 0.9353, 0.6291], ["O", 0.9977, 0.844, 0.6172], ["B", 0.6785, 0.1023, 0.3392], ["O", 0.8749, 0.0872, 0.763], ["O", 0.0397, 0.1219, 0.4667], ["O", 0.9669, 0.8855, 0.4172], ["O", 0.6645, 0.5965, 0.7048], ["O", 0.5494, 0.0511, 0.9077], ["O", 0.2454, 0.361, 0.7223], ["O", 0.2016, 0.1031, 0.3503], ["O", 0.8904, 0.2356, 0.507], ["O", 0.8505, 0.5482, 0.8527], ["B", 0.1819, 0.9498, 0.8009], ["O", 0.4938, 0.2846, 0.5508], ["B", 0.7247, 0.3497, 0.6599], ["B", 0.6693, 0.2848, 0.4816], ["B", 0.7467, 0.4356, 0.8457], ["O", 0.8692, 0.9511, 0.3248], ["O", 0.6185, 0.6082, 0.7868], ["O", 0.5718, 0.326, 0.292], ["Hf", 0.1992, 0.2505, 0.6639], ["Hf", 0.9746, 0.6791, 0.8082], ["O", 0.7952, 0.9841, 0.8399], ["Hf", 0.0229, 0.7613, 0.5621], ["B", 0.8915, 0.5999, 0.2907], ["O", 0.4972, 0.9545, 0.8189], ["O", 0.6956, 0.6896, 0.3602], ["O", 0.1222, 0.2063, 0.5444], ["O", 0.6625, 0.2491, 0.5313], ["B", 0.3285, 0.821, 0.7377], ["O", 0.7634, 0.0034, 0.6413], ["Hf", 0.8977, 0.9207, 0.6365], ["O", 0.2644, 0.9377, 0.8342], ["B", 0.2412, 0.8313, 0.3449], ["O", 0.5958, 0.8644, 0.5879], ["O", 0.8017, 0.1751, 0.8239], ["B", 0.3179, 0.5668, 0.2525], ["B", 0.5174, 0.3447, 0.8211], ["Hf", 0.877, 0.8134, 0.3556], ["O", 0.5579, 0.9585, 0.6583], ["O", 0.9616, 0.4155, 0.3438], ["O", 0.657, 0.2305, 0.6731], ["O", 0.3117, 0.8296, 0.8955], ["O", 0.8827, 0.5752, 0.6086], ["O", 0.9156, 0.7106, 0.3093], ["B", 0.448, 0.8313, 0.8102], ["O", 0.9288, 0.1532, 0.294], ["O", 0.5981, 0.1957, 0.4488], ["O", 0.4203, 0.4816, 0.435], ["O", 0.1092, 0.7307, 0.8608], ["B", 0.4522, 0.6622, 0.8643], ["O", 0.731, 0.7678, 0.8478], ["Hf", 0.1216, 0.5505, 0.3196], ["O", 0.1688, 0.7403, 0.5742], ["O", 0.2339, 0.6024, 0.3769], ["O", 0.6375, 0.1887, 0.7816], ["O", 0.4287, 0.4845, 0.5237], ["Hf", 0.9353, 0.918, 0.4832], ["B", 0.0543, 0.1871, 0.2942], ["B", 0.4621, 0.3025, 0.2782], ["O", 0.9675, 0.6042, 0.5058], ["B", 0.6914, 0.939, 0.4523], ["B", 0.3719, 0.0443, 0.5878], ["O", 0.4617, 0.2224, 0.8326], ["O", 0.7454, 0.4071, 0.4698], ["B", 0.8393, 0.0424, 0.3152], ["O", 0.8042, 0.8697, 0.7711], ["O", 0.361, 0.6934, 0.2462], ["O", 0.8482, 0.4318, 0.6751], ["O", 0.302, 0.3063, 0.387], ["O", 0.3358, 0.3335, 0.6203], ["B", 0.1037, 0.6688, 0.7137], ["B", 0.321, 0.4851, 0.7178], ["O", 0.495, 0.7662, 0.8355], ["O", 0.7409, 0.7665, 0.6484], ["B", 0.3021, 0.7118, 0.4014], ["B", 0.6687, 0.4347, 0.3155], ["B", 0.8795, 0.247, 0.5547], ["B", 0.1385, 0.1633, 0.499], ["B", 0.2102, 0.2165, 0.3586], ["O", 0.0608, 0.8706, 0.7964], ["B", 0.4839, 0.5165, 0.4783], ["O", 0.9889, 0.5918, 0.2666], ["O", 0.9133, 0.2421, 0.3955], ["O", 0.7694, 0.91, 0.4697], ["O", 0.9124, 0.223, 0.6542], ["O", 0.304, 0.5572, 0.6823], ["B", 0.489, 0.5044, 0.7737], ["B", 0.7314, 0.2316, 0.8151], ["B", 0.2486, 0.7067, 0.5939], ["O", 0.3524, 0.6181, 0.8949], ["O", 0.2, 0.4942, 0.271], ["B", 0.0345, 0.1105, 0.5732], ["O", 0.3759, 0.7833, 0.5943], ["O", 0.3161, 0.827, 0.3834], ["B", 0.0021, 0.5323, 0.4861], ["O", 0.9376, 0.9975, 0.5578], ["B", 0.6549, 0.6454, 0.6595], ["B", 0.2624, 0.0403, 0.3659], ["O", 0.2339, 0.1369, 0.495], ["Hf", 0.4816, 0.0343, 0.419], ["O", 0.5645, 0.5687, 0.6287], ["O", 0.2598, 0.0552, 0.773], ["O", 0.0512, 0.6247, 0.758], ["O", 0.8774, 0.7502, 0.5154], ["Hf", 0.4539, 0.0829, 0.7918], ["B", 0.7201, 0.6313, 0.749], ["O", 0.8044, 0.6218, 0.4095], ["O", 0.6771, 0.4011, 0.6259], ["O", 0.1056, 0.1738, 0.2522], ["O", 0.8301, 0.6563, 0.7643], ["B", 0.3043, 0.3851, 0.4233], ["B", 0.8744, 0.9815, 0.7449], ["O", 0.5211, 0.6002, 0.8618], ["B", 0.7789, 0.8758, 0.8195], ["O", 0.2231, 0.9309, 0.3391], ["O", 0.0448, 0.1228, 0.6232], ["O", 0.1044, 0.9237, 0.5169], ["Hf", 0.7662, 0.5749, 0.4821], ["O", 0.427, 0.5482, 0.7473], ["O", 0.2285, 0.7551, 0.7069], ["O", 0.7608, 0.2316, 0.3388], ["B", 0.2208, 0.0315, 0.5187], ["Hf", 0.4893, 0.431, 0.5793], ["O", 0.0343, 0.6346, 0.6706], ["B", 0.7544, 0.5002, 0.5959], ["O", 0.6341, 0.4333, 0.8376], ["B", 0.4071, 0.8078, 0.4797], ["O", 0.1977, 0.5863, 0.6132], ["O", 0.3599, 0.2807, 0.2616], ["B", 0.3008, 0.115, 0.7275], ["Hf", 0.0151, 0.2856, 0.4532], ["O", 0.1798, 0.7335, 0.3143], ["H", 0.1949, 0.2028, 0.2555], ["H", 0.3615, 0.4327, 0.2482], ["H", 0.4492, 0.7414, 0.2386], ["H", 0.0592, 0.6785, 0.2658], ["H", 0.5697, 0.0204, 0.878], ["H", 0.3185, 0.6748, 0.8961], ["H", 0.3888, 0.911, 0.8982], ["H", 0.5797, 0.1392, 0.9019]]}, "structure_after_r2scan": {"lattice_angstrom": [[12.271, 0.0, 0.0], [-6.135, 10.627, 0.0], [0.0, 0.0, 27.214]], "sites_fractional": [["Mo", 0.2032, 0.7262, 0.0819], ["Te", 0.8686, 0.3933, 0.0152], ["Te", 0.8698, 0.3935, 0.1479], ["Mo", 0.3678, 0.0593, 0.082], ["Te", 0.0363, 0.7264, 0.0156], ["Te", 0.0357, 0.7274, 0.1471], ["Mo", 0.2016, 0.2248, 0.0808], ["Te", 0.869, 0.8931, 0.0153], ["Te", 0.8696, 0.8937, 0.1476], ["Mo", 0.3677, 0.5589, 0.0815], ["Te", 0.035, 0.2263, 0.0151], ["Te", 0.0355, 0.2271, 0.147], ["Mo", 0.537, 0.8943, 0.0824], ["Te", 0.2026, 0.5608, 0.0151], ["Te", 0.2015, 0.5588, 0.1478], ["Mo", 0.5361, 0.3946, 0.0814], ["Te", 0.2028, 0.0589, 0.0148], ["Te", 0.2017, 0.06, 0.1479], ["Mo", 0.7035, 0.726, 0.0816], ["Te", 0.3688, 0.3933, 0.0151], ["Te", 0.3669, 0.3905, 0.1468], ["Mo", 0.8682, 0.0596, 0.0814], ["Te", 0.5361, 0.7269, 0.0161], ["Te", 0.5363, 0.7254, 0.1473], ["Mo", 0.7037, 0.2264, 0.0819], ["Te", 0.3702, 0.8936, 0.0168], ["Te", 0.3693, 0.8935, 0.1484], ["Mo", 0.868, 0.5591, 0.0816], ["Te", 0.536, 0.2266, 0.0165], ["Te", 0.5357, 0.227, 0.1474], ["Mo", 0.0364, 0.8944, 0.0813], ["Te", 0.7027, 0.56, 0.015], ["Te", 0.7022, 0.5596, 0.1481], ["Mo", 0.0357, 0.3941, 0.0811], ["Te", 0.7019, 0.0597, 0.0155], ["Te", 0.7037, 0.0605, 0.1485], ["O", 0.5997, 0.943, 0.4265], ["B", 0.8118, 0.1106, 0.6255], ["B", 0.2044, 0.506, 0.6383], ["B", 0.9888, 0.3107, 0.621], ["O", 0.2203, 0.1212, 0.6973], ["O", 0.4514, 0.3865, 0.7821], ["O", 0.1914, 0.3125, 0.4661], ["O", 0.6049, 0.5585, 0.4679], ["O", 0.4229, 0.1497, 0.7206], ["O", 0.7899, 0.487, 0.2837], ["O", 0.41, 0.4938, 0.2607], ["Hf", 0.4829, 0.0606, 0.6692], ["O", 0.7152, 0.0309, 0.322], ["O", 0.1112, 0.3762, 0.6389], ["O", 0.3374, 0.7458, 0.771], ["O", 0.2889, 0.0274, 0.5485], ["B", 0.9183, 0.5371, 0.6467], ["B", 0.5488, 0.2055, 0.5554], ["O", 0.7725, 0.1259, 0.5807], ["O", 0.5555, 0.0675, 0.3519], ["O", 0.3164, 0.992, 0.6338], ["O", 0.3961, 0.9369, 0.7288], ["O", 0.1124, 0.2248, 0.3448], ["O", 0.0482, 0.4497, 0.4721], ["B", 0.6224, 0.6555, 0.8302], ["O", 0.9516, 0.3316, 0.5764], ["O", 0.3989, 0.9109, 0.4781], ["O", 0.641, 0.4682, 0.346], ["O", 0.3381, 0.0629, 0.4043], ["B", 0.4738, 0.7998, 0.5666], ["O", 0.9419, 0.9637, 0.698], ["O", 0.4908, 0.0972, 0.5856], ["O", 0.4681, 0.7814, 0.5175], ["B", 0.8778, 0.3034, 0.3578], ["O", 0.697, 0.5171, 0.5525], ["B", 0.8311, 0.0825, 0.7964], ["B", 0.2212, 0.8201, 0.8652], ["O", 0.7597, 0.3241, 0.8327], ["B", 0.7107, 0.5818, 0.371], ["O", 0.3442, 0.7067, 0.4474], ["B", 0.6258, 0.9211, 0.6297], ["O", 0.9974, 0.8326, 0.6085], ["B", 0.6753, 0.1129, 0.3375], ["O", 0.894, 0.0813, 0.7546], ["O", 0.0229, 0.1055, 0.4615], ["O", 0.9488, 0.8729, 0.4088], ["O", 0.667, 0.5854, 0.7025], ["O", 0.5318, 0.0685, 0.8934], ["O", 0.2371, 0.3586, 0.7163], ["O", 0.1808, 0.0786, 0.3559], ["O", 0.8587, 0.2131, 0.5032], ["O", 0.8465, 0.5381, 0.8485], ["B", 0.1765, 0.9408, 0.8027], ["O", 0.4886, 0.2699, 0.5491], ["B", 0.7186, 0.3431, 0.654], ["B", 0.6688, 0.2723, 0.4838], ["B", 0.7451, 0.4271, 0.8363], ["O", 0.8533, 0.9501, 0.3165], ["O", 0.6127, 0.6068, 0.7818], ["O", 0.5851, 0.3173, 0.2836], ["Hf", 0.1874, 0.2372, 0.6613], ["Hf", 0.9736, 0.6728, 0.8067], ["O", 0.7885, 0.9821, 0.8291], ["Hf", 0.0255, 0.7594, 0.5516], ["B", 0.8986, 0.6002, 0.2849], ["O", 0.4805, 0.9301, 0.8167], ["O", 0.7009, 0.6836, 0.3571], ["O", 0.0927, 0.2027, 0.5389], ["O", 0.6615, 0.2392, 0.5342], ["B", 0.3197, 0.8089, 0.7334], ["O", 0.7592, 0.9872, 0.6413], ["Hf", 0.8955, 0.9048, 0.6299], ["O", 0.2583, 0.932, 0.8369], ["B", 0.2553, 0.832, 0.3407], ["O", 0.589, 0.8456, 0.5897], ["O", 0.8149, 0.18, 0.8069], ["B", 0.3365, 0.5461, 0.2687], ["B", 0.5145, 0.3395, 0.812], ["Hf", 0.8735, 0.8169, 0.3442], ["O", 0.5559, 0.9512, 0.6574], ["O", 0.9642, 0.4209, 0.3432], ["O", 0.6488, 0.2243, 0.6671], ["O", 0.3082, 0.8231, 0.897], ["O", 0.8789, 0.5663, 0.6019], ["O", 0.915, 0.7108, 0.3009], ["B", 0.4318, 0.809, 0.8059], ["O", 0.9301, 0.1635, 0.2974], ["O", 0.5934, 0.1819, 0.4521], ["O", 0.3994, 0.4645, 0.439], ["O", 0.1098, 0.7191, 0.8575], ["B", 0.447, 0.6483, 0.863], ["O", 0.723, 0.7671, 0.8419], ["Hf", 0.1258, 0.5505, 0.3169], ["O", 0.1702, 0.7378, 0.5666], ["O", 0.2152, 0.5991, 0.3804], ["O", 0.6267, 0.1651, 0.7751], ["O", 0.4371, 0.4804, 0.5255], ["Hf", 0.9278, 0.9107, 0.4756], ["B", 0.0511, 0.1821, 0.3001], ["B", 0.4654, 0.2751, 0.2806], ["O", 0.9708, 0.5947, 0.5006], ["B", 0.6741, 0.9167, 0.4469], ["B", 0.3567, 0.0354, 0.5883], ["O", 0.4565, 0.2188, 0.8249], ["O", 0.748, 0.3934, 0.4714], ["B", 0.8318, 0.049, 0.3115], ["O", 0.7997, 0.8602, 0.7636], ["O", 0.3864, 0.6737, 0.2648], ["O", 0.8444, 0.4207, 0.667], ["O", 0.2863, 0.2785, 0.3955], ["O", 0.3264, 0.316, 0.6185], ["B", 0.0984, 0.6631, 0.7078], ["B", 0.3174, 0.4808, 0.7091], ["O", 0.4769, 0.7394, 0.8285], ["O", 0.7402, 0.75, 0.6438], ["B", 0.294, 0.7083, 0.403], ["B", 0.6768, 0.429, 0.3064], ["B", 0.8541, 0.226, 0.552], ["B", 0.1395, 0.186, 0.4912], ["B", 0.1943, 0.193, 0.3656], ["O", 0.0541, 0.8653, 0.7991], ["B", 0.4803, 0.5038, 0.4784], ["O", 0.004, 0.5962, 0.266], ["O", 0.908, 0.249, 0.3968], ["O", 0.7548, 0.8931, 0.4654], ["O", 0.9105, 0.2078, 0.6493], ["O", 0.2988, 0.5493, 0.6721], ["B", 0.4864, 0.5024, 0.766], ["B", 0.7307, 0.2222, 0.8039], ["B", 0.2433, 0.6987, 0.5884], ["O", 0.3573, 0.6125, 0.8976], ["O", 0.2112, 0.4775, 0.2814], ["B", 0.0217, 0.0989, 0.5669], ["O", 0.3703, 0.7735, 0.5938], ["O", 0.3221, 0.8262, 0.3825], ["B", 0.0069, 0.5188, 0.487], ["O", 0.9267, 0.9828, 0.5525], ["B", 0.653, 0.6317, 0.6576], ["B", 0.2553, 0.0268, 0.3673], ["O", 0.2271, 0.1438, 0.4969], ["Hf", 0.4757, 0.0261, 0.4185], ["O", 0.5569, 0.5539, 0.6288], ["O", 0.2549, 0.0373, 0.771], ["O", 0.0459, 0.6252, 0.7523], ["O", 0.8761, 0.7391, 0.5069], ["Hf", 0.4475, 0.0672, 0.7929], ["B", 0.7186, 0.6263, 0.7473], ["O", 0.7991, 0.5961, 0.4049], ["O", 0.6705, 0.3999, 0.6224], ["O", 0.103, 0.1596, 0.2606], ["O", 0.828, 0.6544, 0.7642], ["B", 0.2938, 0.3533, 0.433], ["B", 0.8811, 0.9693, 0.7379], ["O", 0.5203, 0.5911, 0.8597], ["B", 0.7719, 0.871, 0.8115], ["O", 0.2326, 0.9292, 0.3359], ["O", 0.042, 0.1064, 0.6169], ["O", 0.0989, 0.9214, 0.5065], ["Hf", 0.763, 0.5617, 0.4769], ["O", 0.4263, 0.5449, 0.7371], ["O", 0.2233, 0.7478, 0.7004], ["O", 0.7599, 0.2415, 0.3385], ["B", 0.2087, 0.0341, 0.5164], ["Hf", 0.4861, 0.4152, 0.5806], ["O", 0.0296, 0.6242, 0.6643], ["B", 0.7502, 0.4955, 0.5907], ["O", 0.6346, 0.4268, 0.8257], ["B", 0.4018, 0.8035, 0.4813], ["O", 0.1862, 0.5749, 0.6044], ["O", 0.353, 0.2382, 0.2751], ["B", 0.2964, 0.1052, 0.727], ["Hf", 0.9942, 0.2626, 0.4558], ["O", 0.205, 0.7385, 0.3081], ["H", 0.188, 0.1741, 0.2655], ["H", 0.3643, 0.4027, 0.2624], ["H", 0.4726, 0.7176, 0.254], ["H", 0.0721, 0.6838, 0.2639], ["H", 0.5934, 0.041, 0.8908], ["H", 0.3192, 0.6655, 0.8986], ["H", 0.3852, 0.9052, 0.8986], ["H", 0.564, 0.1309, 0.9195]]}, "definitions": "The barrier for holes is the channel's valence edge less the insulator's, and that for electrons is the insulator's conduction edge less the channel's. By our own rule, the glass's valence edge passes over one filled level for every 20 anions, which in oxides usually puts it 0.2 to 0.7 eV under the highest, and with nitrogen can put it further. Its conduction edge passes over up to as many empty levels that are spread over fewer than ten atoms.", "run_times": ["r²SCAN and HSE06 on the channel in our DFT code, 2 runs (3 to 12 atoms): 17 to 235 s each on 16 vCPUs (AMD EPYC, Intel Xeon).", "melt, quench and vibrations of the glass with PET-MAD, 6 runs (117 atoms): 2,475 to 3,810 s each on 4 vCPUs (AMD EPYC).", "r²SCAN relaxation of the glass in our DFT code, 6 runs (117 atoms): 193 to 796 s each on 16 vCPUs (AMD EPYC).", "levels of the glass in our DFT code, once with HSE06 and twice with dielectric-dependent PBE0, 6 runs (117 atoms): 282 to 565 s each on 16 vCPUs (AMD EPYC, Intel Xeon).", "melt and quench of the film with PET-MAD, 16 runs (181 atoms): 1,785 to 5,230 s each on 4 vCPUs (AMD EPYC, Intel Xeon).", "relaxation of the sheet on the film with PET-MAD and D3, 16 runs (217 atoms): 656 to 1,534 s each on 4 vCPUs (AMD EPYC).", "r²SCAN+rVV10 relaxation of the stack in our DFT code, 16 runs (217 atoms): 129 to 228 s each on 16 vCPUs (AMD EPYC, Intel Xeon)."]}